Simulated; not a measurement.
{"formula": "FeO2H", "space_group": "Cmcm", "property": "orbital make-up of the electronic states", "method": {"name": "r²SCAN+U (U = 2.5 eV on Fe), with Löwdin's projections of the states", "program": "our DFT code", "known_error": "In our tests on eleven compounds of Cr to Ni, VASP's U, which acts on other orbitals than our DFT code's, gave the d states 1 to 9 points more of the valence edge, in one made the lowest empty state another band's, and moved the d states' centre up by up to 0.4 eV and the anion's p down by up to 0.6 in the five where those were compared, while another choice of orbitals often changes a share by 10 to 60% of itself."}, "notes": ["Our DFT code projects the states on free atoms' orbitals, made orthogonal by Löwdin's method, and our own script averages over energy, so counts and shares are approximate.", "A shell's centre is the mean energy of the middle 80% of its filled states, over all its element's atoms, and its marks are the means around their 10% and 90% points. Its count includes its share of the bonds, so a formally empty shell has one too.", "What a shell has below the lowest energy that is counted, as in the 2s bands of N, O and F, is left out, so its count can be short.", "Energies are from the valence-band top, and states are counted down to −12 eV. A shell may have gaps between its marks, so its centre is a mean and needn't be a level. Weight in a distant band can pull a mark far out, and the centre too.", "The U lowers the filled states of the shell that it acts on and raises the empty ones, so these figures depend on its size.", "The shares of the highest filled and the lowest empty state are means over any states that are degenerate with them. Those within 0.3 eV can differ, since a flatter band nearby can outweigh that state.", "The rest of the states lies in shells that aren't named, such as most elements' outer s, or in no orbital, as between the atoms. Most metals' empty p shells aren't projected on, so their neighbours' counts and shares take in part of that weight.", "The remaining notes are on the crystal's structure and ground state.", "A real form can lie above another if it is made at high pressure or temperature. DFT can also misrank two forms, as r²SCAN puts rutile above anatase, and hcp Co above bcc.", "In our tests on oxides, the gap in r²SCAN with a U missed measured ones by 0.5 eV on average, and was about as often too wide as too narrow.", "r²SCAN+U can choose the wrong magnetic order, or give one to a crystal that really has none."], "structure": {"cell": {"a": 3.066, "b": 11.876, "c": 3.866}, "sites": [["Fe", "4c", 0, 0.3275, 0.25], ["O", "4c", 0, 0.7073, 0.25], ["O", "4c", 0, 0.9389, 0.25], ["H", "4a", 0, 0, 0]], "relaxed_in": "r²SCAN+U (U = 2.5 eV on Fe)", "starting_structure": "a calculated one from the Materials Project"}, "values": {"filled_shells": {"Fe 3d": {"electrons_per_atom": 5.6, "centre_eV": -5.66, "lower_mark_eV": -7.2, "upper_mark_eV": -1.8}, "O 2p": {"electrons_per_atom": 5.1, "centre_eV": -3.15, "lower_mark_eV": -6.9, "upper_mark_eV": -0.7}, "H 1s": {"electrons_per_atom": 0.4, "centre_eV": -6.88, "lower_mark_eV": -7.8, "upper_mark_eV": -4.7}}, "shares_within_0.3_eV_of_the_valence_band_top_percent": {"O 2p": 76, "Fe 3d": 22, "the rest": 2}, "shares_within_0.3_eV_of_the_conduction_band_bottom_percent": {"Fe 3d": 93, "O 2p": 5, "the rest": 2}, "shares_of_the_highest_filled_state_percent": {"O 2p": 82, "Fe 3d": 17, "the rest": 1}, "shares_of_the_lowest_empty_state_percent": {"Fe 3d": 92, "O 2p": 4, "the rest": 4}}, "ground_state": {"method": "r²SCAN+U", "program": "our DFT code", "energy_above_hull_meV_per_atom": 60, "magnetic_order": "antiferromagnetic"}, "notes_on_the_results": {"notes": ["The remaining notes are on the crystal's structure and ground state.", "The crystal lies 60 meV per atom above another structure of this formula, a measured one (COD 2211652) in space group Pnma."]}, "run_times": {"this_property": ["Our DFT code, r²SCAN+U single point with density of states (16 atoms, 324 k-points, 2,527-point k-mesh for the density of states, spin-polarised): 50 s on 16 vCPUs (AMD EPYC)."]}}